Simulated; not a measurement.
{"formula": "LaZrIn2", "space_group": "Pmmm", "property": "magnetic ground state among collinear orders", "method": {"name": "r²SCAN", "program": "dft", "known_error": "On metals with no moment on V to Ni or in an f shell in our tests, it told rightly whether a magnet has a net moment or is an antiferromagnet in 4 of 7, gave moments to 7 of 18 that have no magnetic order, and made weak magnets' moments several times too large. Its competing phases and elements may have used any of our builds. Put on one zero, their energies agreed within 0.13 meV per atom in nine of ten, but about one magnetic run in fifty ended in another state."}, "notes": ["The moments are spins alone, and a site's is that within a sphere whose radius is about 0.4 of its atom's shortest bond.", "The polarisation is averaged over about 0.1 eV."], "caution": "Some of these results are doubtful; see the notes after them.", "values": {"magnetic_order": "ferrimagnetic", "kind_of_order_is_decided_in_this_method": true, "net_moment_μB_per_formula_unit": 0.3, "magnetisation_T": 0.034, "site_moments_μB": {"La": [0.28, 0.1], "Zr": [0.32, -0.32]}, "spin_polarisation_at_fermi_level_percent": 9, "list_of_orders": [{"order": "the ground state's order (spins opposed in all of the Zr–Zr pairs at 3.25 Å, all at 4.43 Å and all of the La–Zr pairs at 4.85 Å)", "energy_meV_per_magnetic_atom": -8.9}, {"order": "spins opposed in all of the Zr–Zr pairs at 3.25 Å and none at 4.43 Å (0.1 μB on La)", "energy_meV_per_magnetic_atom": -6.2}, {"order": "parallel spins (no moment on Zr)", "energy_meV_per_magnetic_atom": 0}]}, "structure": {"cell": {"a": 3.281, "b": 4.438, "c": 7.138}, "sites": [["La", "1a", 0, 0, 0], ["Zr", "1c", 0, 0, 0.5], ["In", "2t", 0.5, 0.5, 0.2872]], "relaxed_in": "r²SCAN", "starting_structure": "a calculated one from the Alexandria database"}, "ground_state": {"method": "r²SCAN", "program": "dft", "energy_above_hull_meV_per_atom": 72}, "notes_on_the_results": {"notes": ["By their coarse meshes of k-points, the list's energies can be several meV off.", "Spins are opposed in all of the Zr–Zr pairs at 3.28 Å and in none of the La–Zr pairs at 3.57 Å. DFT often gives a metal weak moments that the real one lacks, so this one's may not be real.", "This is the lowest state found from ten collinear starts. The list's distances and energies, per magnetic atom, are from rougher runs with fewer k-points, on the structure to which parallel spins first relaxed. With the two compared states relaxed and with the full k-points, this state lies 6.7 meV per magnetic atom below parallel spins. The list leaves out further states, from +0.3 up. The atoms that count as magnetic here are half of the La and all of the Zr."]}}